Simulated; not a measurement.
{"material": "Pm-3m CoAl(110) on P4/mmm FePd(001)", "family": "joints between two conductors", "design": {"substrate": "FePd", "film": "CoAl", "fit": 1}, "method": "One abrupt interface between two stoichiometric slabs in vacuum, at 0 K, with the film strained to the substrate. Indices are on the axes of each space group's standard setting. Each crystal was relaxed beforehand in r²SCAN+rVV10 in VASP. The learned potential PET-MAD ranked its faces and endings, and with D3 chose the arrangement, and but for magnetic metals and some other magnets set the film's thinning and inner displacements and each slab's far face, which DFT holds as they are. r²SCAN+rVV10 in our DFT code (PAW, 480 eV, dipole correction) relaxed up to 6 Å on each side of the interface, and the same atoms of each slab alone, for up to three pairs of endings. The values are those of the pair with the highest work of separation less the cost of its two cuts, which is the potential's less what the bare slabs gain in DFT.", "check_against_measurements": {"summary": "The works were compared with published values for 30 pairs. The 6 pairs of solid elements, whose values rest on estimated surface energies, were 0.27 J/m² off (root mean square), but the 24 of a metal on a carbide, nitride or boride, mostly measured as liquid drops and then raised by 28% (the median by which the solid metals' calculated surface energies exceed their liquids' measured surface tensions), were 1.3 J/m² too high on average, and their differences hardly beat predicting none (1.15 against 1.26 J/m²). The work functions of 41 faces, nearly all of elements, were 0.31 eV off, and 0.11 eV too low on average. Works between other compounds, and the distance, are unchecked. About a fifth of the library was added after this comparison: most of its magnets, ordered alloys and semimetals, every crystal of over 24 atoms, and those with Pr, Nd or a noble gas.", "properties": {"work of separation": {"bar": "missed, with an error in a change of 1.18 J/m², against a bar of 0.45 and 1.44 for predicting no change", "least_change_taken_as_resolved": "1.45 J/m²"}, "contact potential": {"bar": "missed, with an error in a change of 0.41 eV, against a bar of 0.30 and 0.82 for predicting no change", "least_change_taken_as_resolved": "0.45 eV"}}}, "warnings": ["r²SCAN often makes a magnetic metal's moments too large, as it may FePd's.", "Nothing tests how far the two crystals would react in time, or whether this interface could be grown. Other faces, endings or oxygen contents can give very different values."], "substrate": {"formula": "FePd", "space_group": "P4/mmm", "lattice_lengths_A": [2.7, 2.7, 3.721], "face": "(001)", "cells_in_the_ending": 1, "outer_planes_before_relaxing": "Fe, Pd at 1.9 Å", "on_the_relaxed_bare_face": "each element's outermost atom lies at a depth of 0.0 Å for Fe and 1.8 Å for Pd", "bare_work_function_eV": 4.46}, "film": {"formula": "CoAl", "space_group": "Pm-3m", "lattice_lengths_A": [2.817, 2.817, 2.817], "face": "(110)", "cells_in_the_ending": 1, "outer_planes_before_relaxing": "CoAl, CoAl at 2.0 Å", "on_the_relaxed_bare_face": "each element's outermost atom lies at a depth of 0.0 Å for Al and 0.2 Å for Co", "note": "The lattice lengths are the unstrained crystal's, and the bare levels the strained film's.", "bare_work_function_eV": 5.04}, "fit": "2 cells of CoAl(110) on 3 of FePd(001), with [001] along [100], in 21.9 Å² and 48 atoms; the film is strained by +1.7% and −4.1% in the plane and +1.0% along its normal", "values": {"work_of_separation_J_per_m2": 4.44, "shortest_distance_across_A": 2.26, "contact_potential_eV": 0.58}, "standard_errors": {}, "definitions": {"work_of_separation_J_per_m2": "The energy to part the interface into two relaxed slabs, with the film still strained.", "shortest_distance_across_A": "The shortest distance between an atom of the substrate and one of the film.", "contact_potential_eV": "The film's work function less the substrate's, on the bare faces that join."}, "search": ["the learned potential PET-MAD, with D3's dispersion, relaxed 32 placings of 2 pairs of endings, and has a work of separation of 5.70 J/m² for this one", "FePd ends, before relaxing and in one cell of its face, in Fe, Pd at 1.9 Å", "CoAl ends, before relaxing and in one cell of its face, in CoAl, CoAl at 2.0 Å", "the potential has no spin, and was given Cr in place of Fe", "in the search, magnetic FePd kept its bulk's structure throughout"], "other_endings": [], "bonding": "shortest distance across 2.26 Å (Co–Fe, the film's atom first); contacts within 1.17 times their covalent radii and 0.7 Å of both atoms' shortest: Co–Fe 18.3 per nm² at 2.26–2.86 Å, Al–Fe 27.4 per nm² at 2.54–2.73 Å", "magnetism": ["bulk FePd is ferromagnetic, with 3.2 µB on Fe and 3.5 µB for each formula unit, which came lowest from 6 collinear starts in VASP's r²SCAN before it was relaxed, by 87 meV for each magnetic atom; longer and non-collinear orders weren't tried, and the real crystal's may differ", "in our DFT code's spheres, which differ from VASP's, its magnetic atoms nearest the interface have 3.0 to 3.1 µB on Fe, against 3.3 µB on Fe at the bare face; inside the slab they have 3.2 to 3.3 µB on Fe", "with spins started as in the bulk, the joined cell has 42.5 µB, and its parts 42.0"], "moments_of_the_structures_atoms_bohr_magnetons": [0.28, 3.32, 0.39, 3.26, 0.37, 3.26, 0.36, 2.97, 0.28, 3.32, 0.38, 3.26, 0.38, 3.26, 0.37, 2.97, 0.28, 3.31, 0.38, 3.25, 0.38, 3.22, 0.37, 3.06, 0.91, -0.0, -0.0, -0.01, -0.38, -0.0, 0.03, 0.0, 0.2, -0.01, 0.76, -0.06, -0.92, -0.0, 0.0, 0.01, 0.41, -0.0, 0.03, -0.0, -0.33, -0.01, 0.76, -0.05], "structure": {"cell_A": [[2.7, 0.0, 0.0], [0.0, 8.1, 0.0], [0.0, 0.0, 38.4]], "symbols": "Pd Fe Pd Fe Pd Fe Pd Fe Pd Fe Pd Fe Pd Fe Pd Fe Pd Fe Pd Fe Pd Fe Pd Fe Co Al Co Al Co Al Co Al Co Al Co Al Co Al Co Al Co Al Co Al Co Al Co Al", "substrate_atoms": 24, "positions_from_the_learned_potential_A": [[1.35, 1.35, 6.6], [0.0, 0.0, 8.46], [1.35, 1.35, 10.32], [0.0, 0.0, 12.18], [1.35, 1.35, 14.04], [0.0, 0.0, 15.9], [1.35, 1.35, 17.77], [0.0, 0.0, 19.63], [1.35, 4.05, 6.6], [0.0, 2.7, 8.46], [1.35, 4.05, 10.32], [0.0, 2.7, 12.18], [1.35, 4.05, 14.04], [0.0, 2.7, 15.9], [1.35, 4.05, 17.77], [0.0, 2.7, 19.63], [1.35, 6.75, 6.6], [0.0, 5.4, 8.46], [1.35, 6.75, 10.32], [0.0, 5.4, 12.18], [1.35, 6.75, 14.04], [0.0, 5.4, 15.9], [1.35, 6.75, 17.77], [0.0, 5.4, 19.63], [0.01, 1.35, 31.63], [1.36, 3.38, 31.8], [0.01, 3.37, 29.68], [1.36, 1.35, 29.71], [0.01, 1.35, 27.7], [1.36, 3.37, 27.71], [0.01, 3.37, 25.71], [1.36, 1.35, 25.68], [0.01, 1.35, 23.65], [1.36, 3.37, 23.69], [0.01, 3.41, 21.65], [1.36, 1.35, 21.56], [0.01, 5.4, 31.63], [1.36, 7.43, 31.8], [0.01, 7.42, 29.68], [1.36, 5.4, 29.71], [0.01, 5.4, 27.7], [1.36, 7.42, 27.71], [0.01, 7.43, 25.71], [1.36, 5.4, 25.73], [0.01, 5.4, 23.78], [1.36, 7.43, 23.69], [0.01, 7.38, 21.65], [1.36, 5.4, 21.77]], "relaxed_positions_A": [[1.35, 1.35, 6.6], [0.0, 0.0, 8.46], [1.35, 1.35, 10.32], [0.0, 0.0, 12.18], [1.35, 1.35, 14.04], [0.0, -0.05, 15.89], [1.35, 1.35, 17.66], [-0.0, 0.07, 19.58], [1.35, 4.05, 6.6], [0.0, 2.7, 8.46], [1.35, 4.05, 10.32], [0.0, 2.7, 12.18], [1.35, 4.05, 14.04], [0.0, 2.75, 15.89], [1.35, 4.05, 17.78], [-0.0, 2.63, 19.58], [1.35, 6.75, 6.6], [0.0, 5.4, 8.46], [1.35, 6.75, 10.32], [0.0, 5.4, 12.18], [1.35, 6.75, 14.04], [0.0, 5.4, 15.91], [1.35, 6.75, 17.78], [0.0, 5.4, 19.63], [0.01, 1.35, 31.67], [1.36, 3.38, 31.84], [0.01, 3.37, 29.72], [1.36, 1.35, 29.76], [0.01, 1.35, 27.74], [1.36, 3.37, 27.75], [0.01, 3.37, 25.73], [1.36, 1.35, 25.71], [0.01, 1.35, 23.67], [1.36, 3.36, 23.71], [0.01, 3.43, 21.69], [1.35, 1.35, 21.57], [0.01, 5.4, 31.67], [1.36, 7.43, 31.84], [0.01, 7.42, 29.72], [1.36, 5.4, 29.76], [0.01, 5.4, 27.74], [1.36, 7.42, 27.75], [0.01, 7.43, 25.73], [1.36, 5.4, 25.75], [0.01, 5.4, 23.78], [1.36, 7.44, 23.71], [0.01, 7.37, 21.69], [1.36, 5.4, 21.78]], "largest_force_eV_per_A": 0.058}, "run_times": ["structure search with the learned potential PET-MAD and D3 (48 atoms): 76 s on 16 vCPUs (Intel Xeon).", "r²SCAN+rVV10 relaxation of a slab in our DFT code, 3 runs (24 to 48 atoms): 20 to 283 s each on 16 vCPUs (AMD EPYC).", "r²SCAN+rVV10 single point of a slab in our DFT code, 3 runs (24 to 48 atoms): 16 to 194 s each on 16 vCPUs (AMD EPYC)."]}